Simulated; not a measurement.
{"property": "migration barrier of a dopant or an impurity", "host": "LaAlO3", "host_structure": "rhombohedral", "guest": "Zr", "defect": "interstitial Zr", "charge": 4, "unpaired_electrons": 0, "choice_of_charge": "A rough first look in r²SCAN tried the charges +4, +3 and +2. This one was taken as the lowest of those over part of the gap. It needn't be the stable one at a given Fermi level.", "definition": "The highest point of the lowest path that was found on which the guest can travel without end in at least one direction, counted from the defect's lowest form (a form is a relaxed local minimum), at a fixed charge and spin. As for diffusion in equilibrium, the path needn't pass through that form, though a guest that starts there has to get out of it first. The guest may take a host atom's site while that atom stays beside it (within 3.3 Å for the lowest form, unless the path has a lower one, and about 4.7 Å on the way, or 0.3 Å more in the larger cell). It leaves out the energy to form the defect, and any trapping at others.", "method": "Plane-wave PAW DFT in our DFT code, on the host's r²SCAN lattice, with the supercell fixed and all atoms free. Forms were relaxed from many starts and joined by climbing-image elastic bands, in r²SCAN at 420 eV, in 80 sites with one mean-value k-point. The search then went on from its low forms and hops in 270 sites with the Γ point. In all it took 233 relaxations and 207 bands in r²SCAN. r²SCAN's barrier is from single points on the deciding structures, at 520 eV with one mean-value k-point. HSE06's adds to each of those the change from r²SCAN to HSE06 in the 80-site cell, where both relaxed the forms and the bands. HSE06 had no search of its own. The barrier has no spin polarisation. Single points at 420 eV, with the searches' k-points, then tested the lowest form and the highest saddle against r²SCAN's triplet and, if that lay under 2.5 eV above, against a start with opposite spins. Warnings about magnetism can come from those. A charged cell has a uniform background, and no correction, which would nearly cancel in a barrier. There is no zero-point, thermal, spin–orbit or added dispersion term.", "known_errors": "Against measured barriers of interstitials, r²SCAN missed 13 in covalent semiconductors, mostly silicon, by 0.11 eV on average (at worst 0.75 too low); 5 of H, Li and He in TiO₂, SnO₂ and In₂O₃ by 0.42 eV on average (at worst 1.15 too low); and 10 loosely measured ones, most in nitrides, by 0.43 eV on average (at worst 1.15 too low). HSE06 did about as well. None was of a halogen or in HfO₂, ZrO₂ or Al₂O₃, and a measured barrier can include trapping or be along a harder direction. The search can miss a lower form or path. A second one, with other random starts and twice the effort, moved 3 of 97 barriers by over 0.1 eV. VASP, on the same structures, came within 0.02 eV of 18 r²SCAN barriers of closed-shell defects in hosts with a gap, on average, and 0.11 at worst.", "doubts": ["Some of these results are doubtful; see the notes after them."], "migration_barrier_eV": {"r2SCAN": 3.02, "HSE06": 3.19}, "r2SCAN_barrier_is_for_travel": "in all three dimensions, to within about 0.05 eV", "directions": {"about": "These are r²SCAN's as relaxed, and those by extent count from form A. Directions and planes are in the conventional cell, and stand for their equivalents, which together may span more dimensions than one path does. All but the lowest had a lighter search, and so are upper bounds.", "r2SCAN_barriers_by_extent_of_travel_eV": {"along [1 2 -1]": 3.03, "in all three dimensions": 3.03}, "if_it_never_rests_on_a_host_site": {"r2SCAN_barrier_eV": 1.26, "from_a_form_whose_r2SCAN_energy_is_eV": 1.77, "which_is": "Zr between the sites. Nearest to the guest are 6 O at 1.89 to 2.24 Å."}}, "path": {"about": "Structures and energies here are r²SCAN's as relaxed, before the final single points, and energies count from form A. A letter stands for all of a form's copies by symmetry, and a hop may be taken either way. Up to five of the lowest forms are listed, with those on the path. Other atoms than those named may lie well off their sites.", "forms": {"A": {"r2SCAN_energy_eV": 0.0, "is": "Zr on a site of Al, with a displaced Al atom 3.2 Å from it. Nearest to the guest are 6 O at 1.99 to 2.11 Å."}, "B": {"r2SCAN_energy_eV": 0.07, "is": "Zr on a site of Al, with a displaced Al atom 3.0 Å from it. Nearest to the guest are 6 O at 1.97 to 2.11 Å."}, "C": {"r2SCAN_energy_eV": 0.1, "is": "Zr on a site of Al, with a displaced Al atom 2.9 Å from it. Nearest to the guest are 6 O at 1.97 to 2.11 Å."}, "D": {"r2SCAN_energy_eV": 0.28, "is": "Zr on a site of Al, with a displaced Al atom 2.9 Å from it. Nearest to the guest are 6 O at 1.98 to 2.14 Å."}, "E": {"r2SCAN_energy_eV": 0.28, "is": "Zr on a site of Al, with a displaced Al atom 2.8 Å from it. Nearest to the guest are 6 O at 1.96 to 2.20 Å."}, "F": {"r2SCAN_energy_eV": 1.77, "is": "Zr between the sites. Nearest to the guest are 6 O at 1.89 to 2.24 Å."}, "G": {"r2SCAN_energy_eV": 1.77, "is": "Zr between the sites. Nearest to the guest are 6 O at 1.89 to 2.24 Å."}}, "hops": [{"hop": 1, "between": ["F", "F"], "largest_moves": "Zr by 1.4 Å and La by 1.1 Å", "r2SCAN_energies_along_it_eV": [1.77, 1.99, 3.03, 2.25, 1.83, 1.77], "is_the_highest": true}, {"hop": 2, "between": ["F", "G"], "largest_moves": "Zr by 1.2 Å", "r2SCAN_energies_along_it_eV": [1.77, 2.06, 2.84, 2.77, 2.79, 1.88, 1.77]}, {"hop": 3, "between": ["F", "G"], "largest_moves": "Zr by 0.7 Å, O by 0.6 Å and O by 0.6 Å", "r2SCAN_energies_along_it_eV": [1.77, 1.81, 1.92, 1.82, 1.77]}], "a_sequence_of_hops_that_repeats": [1, 2, 3], "at_the_highest_saddle": "Nearest to the guest are 1 O at 1.82 Å and 4 O at 2.05 to 2.07 Å.", "r2SCAN_top_of_the_lowest_path_found_that_passes_through_A_as_relaxed_eV": 4.48}, "r2SCAN_as_relaxed_by_sites_in_the_supercell_eV": {"80": 3.15, "270": 3.03, "80, for the larger cell's form and saddle": 3.05}, "structures": {"about": "The cells are the host's r²SCAN ones. The atoms are those within 4.5 Å of the guest, in Å from it, as r²SCAN relaxed them. The saddle needn't lie beside the lowest form.", "space_group": "R-3c (167)", "conventional_cell_ang": [[5.368, 0.0, 0.0], [-2.684, 4.649, 0.0], [0.0, 0.0, 13.11]], "supercell_ang": [[-8.052, -4.649, 13.11], [-8.052, 4.649, -13.11], [0.0, -9.297, -13.11]], "lowest_form": ["Zr 0.00 0.00 0.00", "O -1.47 0.89 -1.00", "O 1.48 0.88 -1.00", "O 0.00 1.55 1.32", "O -0.01 -1.55 -1.35", "O -1.20 -1.20 1.26", "O 1.20 -1.20 1.26", "Al 0.00 -2.00 2.45", "La 2.82 -1.56 -1.21", "La -2.82 -1.56 -1.21", "La 0.00 0.06 -3.45", "La 0.00 3.26 -1.15", "La 2.81 1.72 1.09", "La -2.81 1.72 1.09", "La 0.00 0.48 3.52", "La 0.00 -3.54 0.45", "Al -2.76 -1.47 2.20", "Al 2.76 -1.47 2.20", "Al -2.72 1.61 -2.23", "Al 2.72 1.61 -2.23", "Al 0.00 3.26 2.16", "Al 0.00 -3.08 -2.45", "O 2.72 0.26 3.05", "O -2.72 0.26 3.04", "O 3.94 -0.81 0.93", "O -3.95 -0.82 0.93", "O -2.67 -0.07 -3.16", "O 2.68 -0.07 -3.16", "O -1.35 3.82 0.99", "O 1.34 3.83 0.98", "O 1.32 2.24 -3.34", "O 1.45 -3.79 -1.25", "O -1.33 2.25 -3.35", "O -1.45 -3.80 -1.25", "O -1.33 -1.89 3.60", "O 1.34 -1.90 3.60", "O -4.07 0.94 -1.08", "O 4.08 0.95 -1.09", "O -2.71 -3.22 1.22", "O 2.72 -3.22 1.23", "O 2.69 3.25 -1.26", "O -2.69 3.25 -1.26", "O 1.33 -2.38 -3.49", "O -1.33 2.55 3.38", "O -1.34 -2.39 -3.49", "O 1.34 2.56 3.38"], "highest_saddle": ["Zr 0.00 0.00 0.00", "O -0.83 1.62 -0.04", "O 1.86 0.86 0.11", "O -1.70 -1.15 -0.10", "O 0.51 0.19 -2.00", "O -0.46 -0.33 1.99", "La 1.25 -2.20 0.01", "Al 0.86 2.09 -1.26", "Al -2.26 0.25 1.29", "O 2.20 -0.85 2.12", "O -0.39 -2.35 -2.11", "La 0.83 1.93 2.38", "La -2.11 0.23 -2.37", "O -3.47 0.84 0.12", "O -2.17 1.69 2.33", "O 1.03 3.45 -0.12", "O -0.38 2.73 -2.36", "Al 0.76 -1.42 -3.26", "Al 3.45 0.13 1.13", "Al -1.86 -2.94 -1.12", "Al 0.83 -1.39 3.28", "O 2.25 -2.12 -2.19", "O 0.69 -3.02 2.20", "O 3.58 -1.45 -0.04", "O -0.56 -3.83 0.06", "O 2.31 2.29 -2.22", "O -3.17 -0.88 2.24", "La -2.07 3.54 0.01", "La 3.53 0.14 -2.21", "La -1.91 -3.01 2.23", "O 3.31 1.67 2.25", "O -3.12 -2.05 -2.23", "O -0.67 -0.71 -4.28", "O 0.93 0.22 4.29", "O -0.53 3.91 2.13", "O -3.14 2.40 -2.12"]}, "notes_on_the_results": {"doubts": ["In r²SCAN a form with the displaced host atom further from the guest, or the host further rearranged, lies up to 0.5 eV below the lowest compact form. It isn't the zero here, so the barrier may be too low by that much, or the defect may break up before it travels."]}, "warnings_in_any_run_including_those_set_aside": {"cutoff_below_recommended": "The cutoff of 420 eV is below the recommended 500 eV.", "changed_orbitals": "An atom's p, d or f electrons moved to other orbitals or atoms between two SCF runs.", "neb_end_point": "The last end point has a residual force of 0.0671 eV/Å, so the barrier from this end point is underestimated.", "barrier_in_doubt": "The path is highest at an end point, so it has no barrier, to the accuracy of force_tolerance.", "lost_moment": "An atom or the cell lost its initial magnetic moment."}, "run_times": ["a first look at one charge, with several r²SCAN relaxations side by side, in our DFT code (81 atoms): 262 s on 16 vCPUs (AMD EPYC).", "a stretch of the search, which is many r²SCAN relaxations and elastic bands, in our DFT code, 6 runs (81 to 271 atoms): 95 to 7,233 s each on 16 vCPUs (AMD EPYC).", "r²SCAN single point, in our DFT code, 2 runs (81 atoms): 18 to 37 s each on 16 vCPUs (AMD EPYC).", "r²SCAN single point, at the higher cutoff and on the finer mesh, in our DFT code, 6 runs (271 atoms): 90 to 137 s each on 16 vCPUs (AMD EPYC).", "relaxations in r²SCAN and then in HSE06, in our DFT code, 3 runs (81 atoms): 59 to 70 s each on 16 vCPUs (AMD EPYC).", "elastic bands in r²SCAN and then in HSE06, with their ends' relaxations, in our DFT code, 3 runs (81 atoms): 282 to 334 s each on 16 vCPUs (AMD EPYC).", "HSE06 single point, in our DFT code (81 atoms): 53 s on 16 vCPUs (AMD EPYC).", "r²SCAN single points that test a closed shell against spin-polarised states, in our DFT code, 3 runs (81 to 271 atoms): 48 to 209 s each on 16 vCPUs (AMD EPYC)."]}